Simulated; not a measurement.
{"formula": "CaGa2P2", "space_group": "P6_3/mmc", "property": "point defect", "of": {"defect": "Se on P's site"}, "method": {"name": "HSE06 supercell at one k-point, with the atoms held where r²SCAN left them after a search in PBEsol, and corrected for its size", "program": "VASP 6.6.1, with our DFT code for the band gap and the permittivities, our DFT code for the step to the valence-band top, and pydefect 0.10.1 for the correction", "known_error": "Twenty donors' levels were 0.13 eV from measured ones on average, but the eight deeper than 0.1 eV were 0.3 off and the worst 1.2. Any check of this hybrid's levels against measurement, here or in the notes, used r²SCAN's step from the supercell's highest filled level to the valence-band top. None was repeated with the hybrid's own step, which is used here. That step is calculated in our DFT code, and is taken to be the same in VASP."}, "notes": ["Charges from +1 to −1 were calculated, in a supercell of 70 atoms whose images lie 10.2 Å apart. There, at one mean-value k-point, away from Γ, VASP relaxed eleven defect structures with PBEsol, and then, with r²SCAN, the best at each charge that the defect held. A relaxation stops, often at its first step in the second functional, once it is predicted to gain under 4 meV more in the first or 8 meV in the second, and that gain is counted. One that runs out of steps may have up to 50 meV left. The size correction (after Kumagai and Oba) uses a static permittivity of 15.1 to 18.1 by axis.", "Only the nearest neighbours are listed, so longer bonds may be left out."], "caution": "The crystal's structure or ground state is in some doubt; see the notes after the results.", "values": {"host_band_gap_eV": 0.76, "stable_charges": [1, 0], "transition_levels": [{"charges": "+1/0", "above_valence_band_eV": 0.64, "below_conduction_band_eV": 0.12}]}, "structure": {"cell": {"a": 3.84, "c": 16.398}, "sites": [["Ca", "2a", 0, 0, 0], ["Ga", "4f", "1/3", "2/3", 0.1754], ["P", "4f", "1/3", "2/3", 0.6155]], "relaxed_in": "r²SCAN", "starting_structure": "a calculated one from the Materials Project"}, "ground_state": {"method": "r²SCAN", "program": "our DFT code", "energy_above_hull_meV_per_atom": 0, "magnetic_order": "none"}, "notes_on_the_results": {"notes": ["VASP then ran HSE06 on three of the defect's structures and on the perfect cell, with the atoms held. Those are the states that were stable in r²SCAN or might become so, and the hybrid hasn't tested any other charge. The valence-band top is the perfect cell's highest level, moved by HSE06's own step from its k-point to the true top, and the gap of 0.8 eV is HSE06's by our DFT code. The step from the perfect cell's highest filled level to the valence-band top is 0.97 eV, by two HSE06 runs in our DFT code on r²SCAN's structures: the perfect supercell at its one k-point, and the crystal's own cell on a k-mesh. Having only one k-point shifts that level, usually downwards through the exact exchange, and counting the step from it cancels that error.", "As the Fermi level rises through the gap, the defect's charge goes from +1 to 0. (+1/0) lies 0.64 eV above the valence-band top and 0.12 eV below the conduction-band bottom. No negative state was found to be stable in the gap (though the crossing (0/−1) lies only 0.04 eV inside the conduction band).", "Counting from the valence-band top, the study from r²SCAN's energies, in the same gap, has (+1/−1) at 0.69 eV.", "At a charge of +1, it has 3 Ga at 2.59 to 2.62 Å and 3 Ca at 3.01 Å, where P had 3 Ga at 2.43 Å and 3 Ca at 2.92 Å. At a charge of 0, with one unpaired electron, it has 3 Ga at 2.58 to 2.63 Å and 3 Ca at 3.01 Å, where P had 3 Ga at 2.43 Å and 3 Ca at 2.92 Å.", "At a charge of −1 the extra electrons spread widely from each of the search's usual starting structures that settled in PBEsol, whose conduction band lies too low. So four distorted starting structures were relaxed again at a k-point where that band lies 0.62 eV higher. The lowest structure that kept those electrons localised was relaxed in r²SCAN at the usual k-point, and kept them there too.", "The remaining notes are on the crystal's structure and ground state.", "In r²SCAN, a gap as narrow as this crystal's is often half the real one, or less."]}, "run_times": {"this_property": ["Our DFT code, r²SCAN single point (10 atoms, 72 k-points): 7 s on 4 vCPUs (Intel Xeon Platinum 8488C).", "Our DFT code, HSE06 single point with band energies (10 atoms, 98 k-points, bands at 1 k-point): 38 s on 16 vCPUs (Intel Xeon).", "Our DFT code, r²SCAN single point with band energies (10 atoms, 128 k-points, bands at 4 k-points): 11 s on 4 vCPUs (Intel Xeon Platinum 8259CL).", "Our DFT code, r²SCAN DFPT Γ-point phonons, permittivity and Born charges with their ground state (10 atoms, 128 k-points, 784-point k-mesh for the density and further k-points of its own for the field's response): 45 s on 16 vCPUs (AMD EPYC).", "pydefect, finite-size charge corrections, 16 runs: 2 to 3 s each on 4 vCPUs (AMD EPYC), summing to 39 s.", "Our DFT code, HSE06 single point of the perfect supercell for the step to the valence-band top (70 atoms, 1 k-point): 23 s on 16 vCPUs (Intel Xeon).", "Our DFT code, HSE06 single point with band edges for the step to the valence-band top (10 atoms, 128 k-points): 19 s on 16 vCPUs (Intel Xeon).", "Its runs, timed or not, include those on the perfect crystal, and the semilocal search for the defect's structures."]}}